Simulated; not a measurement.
{"formula": "BaSrTi2N4", "space_group": "P4mm", "property": "Seebeck coefficient against doping and temperature", "of": {"carriers": "holes"}, "method": {"name": "Boltzmann equation at a constant relaxation time, on HSE06's bands with spin–orbit coupling, as our own script fitted them to its levels and r²SCAN's", "program": "The DFT code and BoltzTraP2 26.3.1", "known_error": "In our only tests with gaps over 1 eV in r²SCAN, on three oxides and TiCoSb, whose gaps reach 2.2 eV, it fell short of all 14 measured coefficients, typically by a third."}, "notes": ["BoltzTraP2 interpolated the bands from 279 k-points that symmetry leaves distinct, and misses further points near the edges by about 1 meV.", "Each mass is that of one parabolic band with as many holes and the same conductivity or Seebeck coefficient.", "While one sign of carrier conducts, the coefficient depends on how the relaxation time changes with energy, and not on its length. The second set of values has scattering in proportion to the density of states, which in doped crystals missed measurements by more, nearly always falling short, and sometimes had the wrong sign.", "Doping only moves the Fermi level in the static crystal's bands, which is crude at 10²¹ per cm³. Phonon drag and polarons are left out, and whether the crystal can be so doped or so heated isn't calculated.", "The remaining notes are on the crystal's structure and ground state.", "The gap in r²SCAN is typically 20 to 30% too narrow, by our tests."], "caution": "Some of these results are doubtful; see the notes after them.", "values": {"net_doping_per_cm3": [1e+18, 1e+19, 1e+20, 1e+21], "seebeck_coefficient_microvolt_per_K": {"300 K": [647, 450, 261, 109], "600 K": [753, 555, 358, 174], "900 K": [800, 601, 403, 209]}, "seebeck_coefficient_with_scattering_by_density_of_states_microvolt_per_K": {"300 K": [558, 362, 187, 76], "600 K": [690, 493, 301, 142], "900 K": [759, 561, 365, 186]}, "seebeck_coefficient_by_axis_microvolt_per_K": {"a": {"300 K": [648, 451, 262, 111], "600 K": [755, 557, 360, 175], "900 K": [801, 603, 405, 210]}, "c": {"300 K": [630, 432, 240, 54], "600 K": [689, 491, 293, 94], "900 K": [720, 522, 323, 124]}}, "conductivity_over_relaxation_time_1e18_per_ohm_m_s": {"300 K": [0.023, 0.23, 2.3, 25], "600 K": [0.025, 0.25, 2.5, 26], "900 K": [0.026, 0.26, 2.6, 26]}, "conductivity_over_relaxation_time_by_axis_1e18_per_ohm_m_s": {"a": {"300 K": [0.034, 0.34, 3.4, 36], "600 K": [0.036, 0.36, 3.6, 38], "900 K": [0.038, 0.38, 3.8, 39]}, "c": {"300 K": [0.0028, 0.028, 0.27, 2.1], "600 K": [0.0021, 0.021, 0.2, 1.6], "900 K": [0.0015, 0.015, 0.15, 1.2]}}, "undoped_seebeck_coefficient_microvolt_per_K": {"900 K": -491}, "undoped_seebeck_coefficient_with_scattering_by_density_of_states_microvolt_per_K": {"900 K": -1021}, "undoped_seebeck_coefficient_by_axis_microvolt_per_K": {"a": {"900 K": -500}, "c": {"900 K": 1246}}, "undoped_conductivity_over_relaxation_time_1e18_per_ohm_m_s": {"900 K": 0.00019}, "undoped_conductivity_over_relaxation_time_by_axis_1e18_per_ohm_m_s": {"a": {"900 K": 0.00028}, "c": {"900 K": 3e-06}}, "undoped_carriers_of_each_sign_per_cm3": {"900 K": 1900000000000000.0}, "fermi_level_below_the_valence_band_top_eV": {"300 K": [-0.12, -0.06, 0.01, 0.11], "600 K": [-0.3, -0.18, -0.06, 0.09], "900 K": [-0.51, -0.33, -0.15, 0.06]}, "conductivity_mass_in_electron_masses": {"300 K": [1.2, 1.2, 1.2, 1.1], "600 K": [1.1, 1.1, 1.1, 1.1], "900 K": [1.1, 1.1, 1.1, 1.1]}, "seebeck_mass_in_electron_masses": {"300 K": [3.3, 3.3, 3.4, 4.0], "600 K": [3.7, 3.7, 3.8, 3.8], "900 K": [3.6, 3.6, 3.6, 3.5]}, "highest_power_factor_over_relaxation_time_1e10_W_per_m_K2_s": {"300 K": 29, "600 K": 77, "900 K": 110}, "doping_at_that_power_factor_per_cm3": {"300 K": 1e+21, "600 K": 1e+21, "900 K": 1e+21}, "seebeck_coefficient_at_that_power_factor_microvolt_per_K": {"300 K": 109, "600 K": 174, "900 K": 209}, "gap_of_these_bands_eV": 1.83}, "structure": {"cell": {"a": 3.935, "c": 7.887}, "sites": [["Ba", "1a", 0, 0, 0], ["Sr", "1b", 0.5, 0.5, 0.3329], ["Ti", "1a", 0, 0, 0.5777], ["Ti", "1b", 0.5, 0.5, 0.743], ["N", "1a", 0, 0, 0.3464], ["N", "1b", 0.5, 0.5, 0.973], ["N", "2c", 0.5, 0, 0.6579]], "relaxed_in": "r²SCAN", "starting_structure": "a calculated one from the Open Quantum Materials Database"}, "ground_state": {"method": "r²SCAN", "program": "dft", "energy_above_hull_meV_per_atom": 14, "magnetic_order": "none"}, "notes_on_the_results": {"notes": ["The bands are r²SCAN's, corrected by a fit to HSE06's own levels at 43 k-points. Near the edges the fit misses a point that is left out of it by about 2 meV, on average.", "The bands have a gap of 1.83 eV, against a gap of 1.09 eV in r²SCAN with spin–orbit coupling.", "Within 0.3 eV of their top, the valence bands have maxima at M (one valley), at M (one valley, 0.05 eV lower), at Z (one valley, 0.11 eV lower) and at Z (one valley, 0.19 eV lower). Valleys with a barrier of under 15 meV between them count as one.", "The undoped values hang on the gap, and the coefficient above all on the assumption that electrons and holes have the same relaxation time. At 900 K they hold only for a perfect crystal, since a real one's defects can outnumber so few carriers. At 900 K the coefficient can be tens of μV/K off, since the sums count no state over 18 kT from the Fermi level. At 300 and 600 K the gap is too wide for the sums to give them.", "The values without an axis are for grains of all orientations side by side. It can conduct under 5% as well along c as it does at best, so the coefficient there is of little use.", "The highest power factor is sought among the dopings of 10¹⁷ to 10²¹ per cm³ that give the coefficient the carriers' own sign, and leave the Fermi level within 0.5 eV of the gap. At 300, 600 and 900 K it is still rising at one of those limits."]}, "run_times": {"this_property": ["r²SCAN+SOC single point with band energies, 3 runs (8 atoms, 64 k-points): from 14 s (bands at 126 k-points) to 31 s (bands at 168 k-points) on 16 vCPUs, summing to 62 s.", "r²SCAN+SOC single point with band energies, 2 runs (8 atoms, 64 k-points): 16 s (bands at 12 k-points) and 20 s (bands at 4 k-points) on 4 vCPUs (Intel Xeon).", "Gaussian-process model of a hybrid's correction to the bands, 3 runs: 2 to 3 s each on 4 vCPUs (AMD EPYC), summing to 7 s.", "HSE06+SOC single point with band energies, 2 runs (8 atoms, 75 k-points, light settings): 2.2 min (bands at 13 k-points) and 3.1 min (bands at 18 k-points) on 16 vCPUs (Intel Xeon).", "BoltzTraP2, band interpolation and Boltzmann transport (8 atoms, 14 bands, 279 irreducible k-points): 7 s on 4 vCPUs (AMD EPYC).", "BoltzTraP2, band interpolation and search for valleys (8 atoms, 14 bands, 279 irreducible k-points): 3 s on 4 vCPUs (AMD EPYC).", "Together these used 1.7 vCPU-hours."]}}